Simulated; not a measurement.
{"formula": "AsOF", "space_group": "P2_1", "property": "electronic permittivity and Born charges", "method": {"name": "HSE06 perturbation theory, with the ions held, on the structure from r²SCAN+rVV10", "program": "dft", "known_error": "In our tests of HSE06 on 19 crystals without moments, the electronic permittivity was typically 2% from the measured one, and at worst 35% too low."}, "notes": ["The indices and the reflectance, at normal incidence, hold well below the gap and above the vibrations, and the polarisability is by Clausius and Mossotti's relation. A single permittivity is a mean over directions, and the single index and the reflectance follow from the mean electronic permittivity. The principal indices are listed lowest first, and the birefringence is their spread.", "Tensors have x along a and y in the plane of a and b, and a Born tensor is that of the atom at its site's listed position, with a row for each direction of the field.", "The structure's stability wasn't tested in HSE06.", "The remaining notes are on the crystal's structure and ground state.", "The gap in r²SCAN+rVV10 is typically 20 to 30% too narrow, by our tests."], "values": {"electronic_permittivity": 2.79, "refractive_index": 1.67, "principal_refractive_indices": [1.598, 1.661, 1.748], "birefringence": 0.15, "reflectance_below_the_gap": 0.063, "electronic_polarisability_Å3_per_formula_unit": 4.27, "electronic_permittivity_tensor": [[2.57, 0, -0.05], [0, 3.06, 0], [-0.05, 0, 2.75]], "born_charges_e": [{"site": "As", "mean": 2.81, "tensor": [[2.41, 0, -0.18], [-0.72, 3.36, 0.2], [-0.18, 0.11, 2.67]]}, {"site": "O", "mean": -1.73, "tensor": [[-1.12, 0.01, -0.16], [-0.71, -2.45, -1.62], [-0.52, -0.87, -1.6]]}, {"site": "F", "mean": -1.09, "tensor": [[-1.29, 0.43, 0.35], [0.38, -0.91, -0.23], [0.71, -0.5, -1.06]]}]}, "structure": {"cell": {"a": 4.091, "b": 4.363, "c": 5.549, "beta": 104.79}, "sites": [["As", "2a", 0.165, 0, 0.2008], ["O", "2a", 0.1936, 0.6926, 0.9973], ["F", "2a", 0.1056, 0.2955, 0.6533]], "relaxed_in": "r²SCAN+rVV10", "starting_structure": "a calculated one from the Alexandria database"}, "ground_state": {"method": "r²SCAN+rVV10", "program": "dft", "energy_above_hull_meV_per_atom": 10, "magnetic_order": "none"}, "notes_on_the_results": {"notes": ["The remaining notes are on the crystal's structure and ground state.", "The crystal's relaxation began in space group P1 with 6 atoms in the primitive cell, and ended within 0.03 Å of the higher symmetry of space group P2_1.", "The crystal lies 10 meV per atom above another structure of this formula, one from Alexandria in space group Cc."]}, "run_times": {"this_property": ["HSE06 single point (6 atoms, 24 k-points): 4 s on 16 vCPUs (AMD EPYC).", "HSE06 DFPT permittivity and Born charges with their ground state (6 atoms, 24 k-points, 96-point k-mesh for the field's response in a reduced basis, 384-point k-mesh for the sum of the electric susceptibility, 3×3×3 k-mesh for the exact exchange in that response): 7.2 min on 16 vCPUs (AMD EPYC).", "Together these used 1.9 vCPU-hours."]}}